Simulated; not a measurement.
{"formula": "C14H14MnN2O5S2", "space_group": "C2/c", "property": "band gap and magnetic moments under pressure", "method": {"name": "r²SCAN+rVV10, from cells of slightly less and more volume with the shape and atoms relaxed, at 0 K", "program": "dft", "known_error": "In our tests of r²SCAN on nine mostly stiff crystals without moments, the gap's dE/d ln V was on average 1.0 eV from the measured one and its dE/dP 7 meV per GPa, though a soft crystal's error per GPa can be many times that, and those tests say nothing of a magnet's slopes."}, "notes": ["Its molecules, chains or layers are only weakly bound to one another, so the modulus, and any slope per GPa, is rough.", "The remaining notes are on the crystal's structure and ground state.", "Without a U, the gap in r²SCAN+rVV10 of a compound with moments on an open d shell can be several times too narrow.", "r²SCAN+rVV10 can choose the wrong magnetic order, or give one to a crystal that really has none."], "caution": "The crystal's structure or ground state is in some doubt; see the notes after the results.", "structure": {"cell": {"a": 15.68, "b": 6.307, "c": 15.436, "beta": 93.2}, "sites": [["N", "8f", 0.1342, 0.0135, 0.3078], ["H", "8f", 0.0159, 0.4724, 0.2039], ["H", "8f", 0.0323, 0.2094, 0.4733], ["H", "8f", 0.1365, 0.1146, 0.4982], ["H", "8f", 0.1277, 0.305, 0.837], ["H", "8f", 0.1547, 0.3298, 0.2838], ["H", "8f", 0.2086, 0.1482, 0.6321], ["H", "8f", 0.2341, 0.1844, 0.077], ["Mn", "4e", 0, 0.0274, 0.25], ["C", "8f", 0.0557, 0.1322, 0.6066], ["C", "8f", 0.0862, 0.2162, 0.5216], ["C", "8f", 0.1666, 0.8365, 0.3452], ["C", "8f", 0.1813, 0.1902, 0.3162], ["C", "8f", 0.2098, 0.4808, 0.5935], ["C", "8f", 0.2433, 0.1686, 0.8936], ["C", "8f", 0.2417, 0.2986, 0.6358], ["O", "4e", 0, 0.3764, 0.25], ["O", "8f", 0.0277, 0.257, 0.662], ["O", "8f", 0.0582, 0.0654, 0.1181], ["S", "8f", 0.1184, 0.4888, 0.5244]], "relaxed_in": "r²SCAN+rVV10", "starting_structure": "a measured one from the Crystallography Open Database"}, "values": {"gap_slope_with_pressure_meV_per_GPa": -131, "gap_slope_with_log_volume_eV": 2.31, "least_direct_gap_slope_with_log_volume_eV": 1.76, "log_moment_slope_with_log_volume": -0.01, "hydrostatic_bulk_modulus_GPa": 17.6}, "ground_state": {"method": "r²SCAN+rVV10", "program": "dft", "energy_above_hull_meV_per_atom": 196, "band_gap_eV": 1.72, "magnetic_order": "ferromagnetic", "kind_of_order_is_decided_in_this_method": false}, "notes_on_the_results": {"notes": ["With 2% less and more volume (steps of 0.02 in ln V), and the shape and atoms relaxed, in the same magnetic order, the pressure changes by +0.38 and −0.33 GPa, which is a bulk modulus of 17.6 GPa. Each 1% of volume changes a by 0.29%, b by 0.25% and c by 0.48%, and the angles too.", "The r²SCAN+rVV10 gap changes by −47 meV when squeezed and by +46 meV when stretched, so dE/d ln V is 2.31 eV and dE/dP is −131.0 meV per GPa.", "The least direct gap changes by −35 meV when squeezed and by +35 meV when stretched, so its dE/d ln V is 1.76 eV and its dE/dP is −99.5 meV per GPa.", "The integral of the spin density's size, which is 0.13 μB per atom, changes by +0.03% when squeezed and by −0.03% when stretched, so d ln m/d ln V is −0.01. The net moment doesn't change.", "The remaining notes are on the crystal's structure and ground state.", "The magnetic order is undecided, since the lowest states are too close to rank with confidence.", "The gap depends on the order: in r²SCAN+rVV10 and on the same k-points, another state, with opposed spins and no net moment, has a gap that is 0.06 eV wider."]}, "run_times": {"this_property": ["r²SCAN+rVV10 relaxation in a fixed cell, 9 runs (76 atoms, 48 k-points, spin-polarised): from 44 s (1 step) to 2.5 min (9 steps) on 16 vCPUs, summing to 14 min.", "r²SCAN+rVV10 single point with band energies, 3 runs (76 atoms, 48 k-points, bands at 22 k-points, spin-polarised): 33 to 44 s each on 16 vCPUs (AMD EPYC), summing to 1.9 min.", "Together these used 4.1 vCPU-hours."]}}